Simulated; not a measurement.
{"formula": "Ba2CaSb2", "space_group": "Ibam", "property": "band gap", "method": {"name": "HSE06, without phonons or spin–orbit coupling, but for the values that name the coupling", "program": "dft", "known_error": "In our tests on 150 semiconductors to which it gave 1 to 4 eV, HSE06 missed the measured gap by 0.3 eV on average, and was up to about 1 eV too narrow in ionic ones."}, "notes": ["The change that spin–orbit coupling makes to the gap is from HSE06 made self-consistent with it.", "In our tests on 16 gaps under 4 eV, HSE06 with the coupling was 0.2 eV narrower than measured on average, and it can be 1 eV narrower in an ionic crystal.", "Coordinates of k are in the reciprocal axes of the conventional cell."], "structure": {"cell": {"a": 8.296, "b": 13.896, "c": 7.213}, "sites": [["Ba", "8j", 0.1546, 0.3558, 0], ["Ca", "4a", 0, 0, 0.25], ["Sb", "8j", 0.2383, 0.112, 0]], "relaxed_in": "r²SCAN+rVV10", "starting_structure": "a calculated one from the Open Quantum Materials Database"}, "values": {"band_gap_eV": 1.16, "gap_type": "direct", "valence_top_at": "zone-boundary point k = (0, 1, 0)", "conduction_bottom_at": "zone-boundary point k = (0, 1, 0)", "least_direct_gap_eV": 1.16, "band_gap_with_spin_orbit_eV": 1.1, "least_direct_gap_with_spin_orbit_eV": 1.1}, "ground_state": {"method": "r²SCAN+rVV10", "program": "dft", "energy_above_hull_meV_per_atom": 30, "band_gap_eV": 0.9, "band_gap_with_spin_orbit_eV": 0.84, "magnetic_order": "none"}, "notes_on_the_results": {"notes": ["The remaining notes are on the crystal's structure and ground state.", "Another structure of this formula, one from Alexandria in space group P2_1/c, lies 16 meV per atom below the crystal."]}, "run_times": {"this_property": ["HSE06 single point, 2 runs (10 atoms): 13 s (12 k-points) and 14 s (32 k-points) on 16 vCPUs (AMD EPYC).", "HSE06+SOC single point (10 atoms, 12 k-points): 64 s on 16 vCPUs (AMD EPYC).", "Together these used 24 vCPU-minutes."]}}